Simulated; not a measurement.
{"formula": "TiV3", "space_group": "P4/nmm", "property": "orbital make-up of the electronic states", "method": {"name": "r²SCAN, with Löwdin's projections of the states", "program": "our DFT code", "known_error": "In our tests on 61 crystals, our DFT code and VASP agreed within 0.05 eV on a centre and 1 point on a share nine times in ten, but another choice of orbitals often changes a share by 10 to 60% of itself, and typically moves a centre by 0.1 eV, or by 0.3 for an early metal's d and 0.7 for a metal's p."}, "notes": ["Our DFT code projects the states on free atoms' orbitals, made orthogonal by Löwdin's method, and our own script averages over energy, so counts and shares are approximate.", "A shell's centre is the mean energy of the middle 80% of its filled states, over all its element's atoms, and its marks are the means around their 10% and 90% points. Its count includes its share of the bonds, so a formally empty shell has one too.", "Energies are from the Fermi level, and states are counted down to −17 eV. A shell may have gaps between its marks, so its centre is a mean and needn't be a level. Weight in a distant band can pull a mark far out, and the centre too.", "Densities of states are of both spins, and are converged to about 5%, except beside narrow peaks and in dips. Those at the Fermi level are averaged over about 0.1 eV, so beside a steep edge they take in its tail.", "The rest of the states lies in shells that aren't named, such as most elements' outer s, or in no orbital, as between the atoms. Most metals' empty p shells aren't projected on, so their neighbours' counts and shares take in part of that weight.", "The remaining notes are on the crystal's structure and ground state.", "r²SCAN can give a metal moments that are too large, or that the real one lacks, and can choose the wrong order.", "r²SCAN's large moments on V made several metals' volumes over 5% too large in our tests."], "caution": "The crystal's structure or ground state is in some doubt; see the notes after the results.", "structure": {"origin_choice": 2, "cell": {"a": 3.057, "c": 12.605}, "sites": [["Ti", "2c", 0.25, 0.25, 0.0716], ["V", "2c", 0.25, 0.25, 0.3259], ["V", "2c", 0.25, 0.25, 0.5587], ["V", "2c", 0.25, 0.25, 0.7899]], "relaxed_in": "r²SCAN", "starting_structure": "a calculated one from the Alexandria database"}, "values": {"filled_shells": {"Ti 3d": {"electrons_per_atom": 3.0, "centre_eV": -1.26, "lower_mark_eV": -2.7, "upper_mark_eV": -0.3}, "V 3d": {"electrons_per_atom": 4.0, "centre_eV": -1.6, "lower_mark_eV": -2.9, "upper_mark_eV": -0.4}}, "states_at_the_fermi_level_per_eV_per_atom": 1.14, "mean_states_per_eV_per_atom_in_ranges_from_the_fermi_level": {"−1.5 to 0 eV": 1.47, "−0.3 to 0 eV": 1.12, "0 to 0.3 eV": 1.33, "0 to 1.5 eV": 0.98}, "shares_at_the_fermi_level_percent": {"V 3d": 64, "Ti 3d": 23, "the rest": 13}, "states_at_the_fermi_level_per_eV_per_atom_of_its_element": {"Ti 3d": 1.03, "V 3d": 0.98}}, "ground_state": {"method": "r²SCAN", "program": "our DFT code", "energy_above_hull_meV_per_atom": 23, "magnetic_order": "antiferromagnetic"}, "notes_on_the_results": {"notes": ["Within 1.5 eV of the Fermi level the density of states, per eV and atom and averaged over about 0.1 eV, is highest (2.02) at −1.45 eV. It stays above half of that from −1.78 to +0.68 eV, which reaches beyond those 1.5 eV. Within 1.5 eV of the Fermi level it is lowest (0.54) at +1.10 eV.", "The remaining notes are on the crystal's structure and ground state.", "In its magnetic order, a distortion strains the crystal by up to 0.4%, which is averaged out in the structure that is given."]}, "run_times": {"this_property": ["Our DFT code, r²SCAN single point with density of states (16 atoms, 9×9×9 k-mesh, 16×16×16 k-mesh for the density of states, spin-polarised): 2.6 min on 16 vCPUs (AMD EPYC)."]}}